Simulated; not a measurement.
{"formula": "Na2Cd2IrO6", "space_group": "C2/m", "property": "magnetic ground state among collinear orders", "method": {"name": "r²SCAN", "program": "dft", "known_error": "On insulators without a U in our tests, it told rightly whether a magnet has a net moment or is an antiferromagnet in 124 of 135, missed measured ordered moments by 0.4 μB on average, and gave an order to 9 of 22 that really have none. Its competing phases and elements may have used any of our builds. Put on one zero, their energies agreed within 0.13 meV per atom in nine of ten, but about one magnetic run in fifty ended in another state."}, "notes": ["The moments are spins alone, and a site's is that within a sphere whose radius is about 0.4 of its atom's shortest bond. That holds only a third to three quarters of a 4d or 5d ion's spin.", "A label such as O1 counts that element's sites, in the structure's order.", "The values with spin–orbit coupling rest on a further run, with no atom moved and the spins started along c. All the others leave it out.", "The magnetic orders were compared without spin–orbit coupling, which is strong on Ir, and can change which is lowest."], "caution": "Some of these results are doubtful; see the notes after them.", "structure": {"cell": {"a": 5.805, "b": 9.516, "c": 5.719, "beta": 110.15}, "sites": [["Na", "4g", 0, 0.171, 0], ["Cd", "4h", 0, 0.3404, 0.5], ["Ir", "2c", 0, 0, 0.5], ["O", "4i", 0.2082, 0, 0.2958], ["O", "8j", 0.2053, 0.1467, 0.7038]], "relaxed_in": "r²SCAN", "starting_structure": "a calculated one from the Alexandria database"}, "values": {"magnetic_order": "antiferromagnetic", "kind_of_order_is_decided_in_this_method": true, "net_moment_μB_per_formula_unit": 0.0, "site_moments_μB": {"Ir": [1.12, -1.12], "O1": [0.13, -0.13], "O2": [0.12, -0.12]}, "with_spin_orbit": {"sizes_of_spin_moments_μB": {"Ir": 1.04}}, "without_it_on_the_same_k_points": {"sizes_of_spin_moments_μB": {"Ir": 1.12}}, "list_of_orders": [{"order": "the ground state's order (spins opposed in all of the Ir–Ir pairs at 5.57 Å and all at 5.73 Å)", "energy_meV_per_magnetic_atom": -101}, {"order": "spins opposed in all of the Ir–Ir pairs at 5.57 Å and none at 5.73 Å", "energy_meV_per_magnetic_atom": -97}, {"order": "spins opposed in half of the Ir–Ir pairs at 5.57 Å and all at 5.73 Å", "energy_meV_per_magnetic_atom": -80}, {"order": "spins opposed in half of the Ir–Ir pairs at 5.57 Å and none at 5.73 Å", "energy_meV_per_magnetic_atom": -79}, {"order": "parallel spins", "energy_meV_per_magnetic_atom": 0}]}, "ground_state": {"method": "r²SCAN", "program": "dft", "energy_above_hull_meV_per_atom": 47}, "notes_on_the_results": {"notes": ["By their coarse meshes of k-points, the list's energies can be several meV off.", "Spins are opposed in all of the Ir–Ir pairs at 5.57 Å and in all at 5.72 Å.", "This is the lowest state found from seven collinear starts. The list's distances and energies, per Ir, are from rougher runs with fewer k-points, on the structure relaxed from parallel spins. With the two compared states relaxed and with the full k-points, this state lies 104 meV per Ir below parallel spins. The list leaves out further states, from −5.0 up. In the list, the state at 0 is a metal.", "Without a U, the gap in r²SCAN of a compound with moments on an open d shell can be several times too narrow."]}}